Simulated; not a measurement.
{"formula": "Li2CdSiO4", "space_group": "Pmn2_1", "property": "Seebeck coefficient against doping and temperature", "of": {"carriers": "holes"}, "method": {"name": "Boltzmann equation at a constant relaxation time, on HSE06's bands with spin–orbit coupling, as our own script fitted them to its levels and r²SCAN's", "program": "The DFT code and BoltzTraP2 26.3.1", "known_error": "In our only tests with gaps over 1 eV in r²SCAN, on three oxides and TiCoSb, whose gaps reach 2.2 eV, it fell short of all 14 measured coefficients, typically by a third."}, "notes": ["BoltzTraP2 interpolated the bands from 257 k-points that symmetry leaves distinct, and misses further points near the edges by about 1 meV.", "Each mass is that of one parabolic band with as many holes and the same conductivity or Seebeck coefficient.", "The values without an axis are for grains of all orientations side by side.", "While one sign of carrier conducts, the coefficient depends on how the relaxation time changes with energy, and not on its length. The second set of values has scattering in proportion to the density of states, which in doped crystals missed measurements by more, nearly always falling short, and sometimes had the wrong sign.", "Doping only moves the Fermi level in the static crystal's bands, which is crude at 10²¹ per cm³. Phonon drag and polarons are left out, and whether the crystal can be so doped or so heated isn't calculated.", "The remaining notes are on the crystal's structure and ground state.", "The gap in r²SCAN is typically 20 to 30% too narrow, by our tests."], "caution": "Some of these results are doubtful; see the notes after them.", "values": {"net_doping_per_cm3": [1e+18, 1e+19, 1e+20, 1e+21], "seebeck_coefficient_microvolt_per_K": {"300 K": [724, 526, 330, 153], "600 K": [809, 610, 412, 218], "900 K": [842, 644, 446, 248]}, "seebeck_coefficient_with_scattering_by_density_of_states_microvolt_per_K": {"300 K": [654, 456, 262, 94], "600 K": [757, 559, 362, 175], "900 K": [807, 609, 411, 217]}, "seebeck_coefficient_by_axis_microvolt_per_K": {"a": {"300 K": [725, 527, 331, 154], "600 K": [809, 611, 413, 219], "900 K": [844, 646, 448, 250]}, "b": {"300 K": [729, 531, 338, 192], "600 K": [871, 673, 476, 285], "900 K": [897, 699, 500, 301]}, "c": {"300 K": [724, 526, 330, 150], "600 K": [802, 604, 406, 211], "900 K": [834, 636, 437, 239]}}, "conductivity_over_relaxation_time_1e18_per_ohm_m_s": {"300 K": [0.011, 0.11, 1.1, 10], "600 K": [0.0088, 0.087, 0.87, 8.2], "900 K": [0.0069, 0.069, 0.69, 6.6]}, "conductivity_over_relaxation_time_by_axis_1e18_per_ohm_m_s": {"a": {"300 K": [0.0076, 0.075, 0.75, 6.7], "600 K": [0.0058, 0.058, 0.57, 5.4], "900 K": [0.0046, 0.046, 0.46, 4.4]}, "b": {"300 K": [0.0018, 0.018, 0.18, 1.5], "600 K": [0.0019, 0.019, 0.19, 1.9], "900 K": [0.002, 0.02, 0.2, 2.0]}, "c": {"300 K": [0.025, 0.25, 2.5, 22], "600 K": [0.019, 0.19, 1.8, 17], "900 K": [0.014, 0.14, 1.4, 13]}}, "fermi_level_below_the_valence_band_top_eV": {"300 K": [-0.15, -0.09, -0.03, 0.04], "600 K": [-0.37, -0.25, -0.13, 0.0], "900 K": [-0.61, -0.43, -0.25, -0.06]}, "conductivity_mass_in_electron_masses": {"300 K": [2.4, 2.5, 2.5, 2.8], "600 K": [3.2, 3.2, 3.2, 3.4], "900 K": [4.1, 4.1, 4.1, 4.3]}, "seebeck_mass_in_electron_masses": {"300 K": [6.0, 6.0, 6.0, 6.3], "600 K": [5.7, 5.7, 5.7, 5.6], "900 K": [5.0, 5.0, 5.0, 4.8]}, "highest_power_factor_over_relaxation_time_1e10_W_per_m_K2_s": {"300 K": 24, "600 K": 39, "900 K": 40}, "doping_at_that_power_factor_per_cm3": {"300 K": 1e+21, "600 K": 1e+21, "900 K": 1e+21}, "seebeck_coefficient_at_that_power_factor_microvolt_per_K": {"300 K": 153, "600 K": 218, "900 K": 248}, "gap_of_these_bands_eV": 4.57}, "structure": {"cell": {"a": 6.505, "b": 5.323, "c": 5.043}, "sites": [["Li", "4b", 0.2495, 0.1703, 0], ["Cd", "2a", 0, 0.3226, 0.4962], ["Si", "2a", 0, 0.6871, 0.0071], ["O", "2a", 0, 0.3854, 0.9329], ["O", "2a", 0, 0.7112, 0.3305], ["O", "4b", 0.2024, 0.8272, 0.8831]], "relaxed_in": "r²SCAN", "starting_structure": "a calculated one from the Materials Cloud three-dimensional crystals database, as copied in the data set Massive Atomic Diversity"}, "ground_state": {"method": "r²SCAN", "program": "dft", "energy_above_hull_meV_per_atom": 0, "magnetic_order": "none"}, "notes_on_the_results": {"notes": ["The bands are r²SCAN's, corrected by a fit to HSE06's own levels at 41 k-points. Near the edges the fit misses a point that is left out of it by about 3 meV, on average.", "The bands have a gap of 4.57 eV, against a gap of 3.48 eV in r²SCAN with spin–orbit coupling.", "Within 0.3 eV of their top, the valence bands have maxima at the zone-boundary point k = (0.5, 0, 0.5) (one valley, shared by 2 bands), at a point near k = (0.38, 0.5, 0) (one valley, in one spin–orbit branch, 0.10 eV lower) and at the zone-boundary point k = (0.5, 0.5, 0) (one valley, shared by 3 bands of one spin, 0.10 eV lower). Here k is in the reciprocal axes of the conventional cell. Valleys with a barrier of under 15 meV between them count as one. Where the coupling parts the spins, a valley that is named for a point may lie beside it.", "The highest power factor is sought among the dopings of 10¹⁷ to 10²¹ per cm³ that give the coefficient the carriers' own sign, and leave the Fermi level within 0.5 eV of the gap. At 300, 600 and 900 K it is still rising at one of those limits."]}, "run_times": {"this_property": ["r²SCAN+SOC single point with band energies, 7 runs (16 atoms, 72 k-points): from 9 s (bands at 10 k-points) to 33 s (bands at 73 k-points) on 16 vCPUs (AMD EPYC), summing to 2.1 min.", "Gaussian-process model of a hybrid's correction to the bands, 3 runs: 2 s each on 4 vCPUs (AMD EPYC), summing to 6 s.", "HSE06+SOC single point with band energies, 2 runs (16 atoms, 24 k-points, light settings): 79 s (bands at 13 k-points) and 1.7 min (bands at 18 k-points) on 16 vCPUs (AMD EPYC).", "BoltzTraP2, band interpolation and Boltzmann transport (16 atoms, 20 bands, 257 irreducible k-points): 7 s on 4 vCPUs (Intel Xeon).", "BoltzTraP2, band interpolation and search for valleys (16 atoms, 20 bands, 257 irreducible k-points): 3 s on 4 vCPUs (Intel Xeon).", "Together these used 83 vCPU-minutes."]}}